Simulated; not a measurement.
{"property": "core-level binding energies and their shifts (XPS)", "surface": "α-cristobalite SiO₂(101) with 4.9 single silanols per nm²", "species": "Al(OMe)3 (trimethoxoaluminium), adsorbed whole. Its Al is bonded to 1 O of the surface. It accepts 2 hydrogen bonds.", "structure_from": "r²SCAN+rVV10 in our DFT code relaxed it, after a search with a learned potential. It's the lowest structure found in which the adsorbate stays whole, and its reactions, which may lead lower, weren't searched for. In that functional it lies at -1.94 eV from the clean slab and the free adsorbate.", "series": ["Core levels after adsorption of compounds of Al on α-cristobalite SiO₂(101) with 4.9 single silanols per nm², changing the ligands", "Core levels after adsorption of the compounds M(OMe)3 on α-cristobalite SiO₂(101) with 4.9 single silanols per nm², changing the central atom M", "Core levels after adsorption of Al(OMe)3 on the metals, nitrides and oxides that meet in selective deposition, changing the surface"], "slab": "The slab was cut from the bulk crystal, with two sheets of tetrahedra. Its lowest layers are held at the bulk's places, and their cut bonds are capped with H. Its top was annealed with the learned potential PET-MAD-S 1.6, and r²SCAN+rVV10 then chose among several forms. Here its cell has 67 O, 32 Si, 25 H, Al and 3 C in all, on 1.63 nm², which makes 0.61 of the added species per nm².", "definition": "A binding energy is the energy that takes one electron out of that atom's core shell, with the other electrons relaxed and the nuclei held, as in the main line of an X-ray photoelectron spectrum (XPS). It counts from the clean face's vacuum level, with the substrate's own lines held where they are on the clean face, as spectra are aligned in practice. A measured spectrum counts from the sample's Fermi level, and so lies several eV lower, so it's the distances between the lines here, the substrate's included, that compare with one. A shift is this line less the other, so that a positive one is a higher binding energy. Its initial-state part is the change in the depth of the shell's Kohn–Sham level without a hole, and its final-state part is the rest, which is negative where the hole is better screened. Satellites, multiplets and vibrations are left out.", "method": "Plane-wave PAW DFT in VASP 6.6.1, in r²SCAN, HSE06 and PBEsol, all on that one structure, with a cutoff of 450 eV, real-space projectors, Gaussian smearing of 0.05 eV, the Γ point, and the Coulomb kernel cut off across the vacuum. The PAW files are O, Si_GW, H, Al_GW and C. Each energy is the difference of two self-consistent total energies, with and without the hole (ΔSCF). The hole is spherical and has no spin, and the rest of the core is frozen. The runs have no spin. The electron leaves the slab. Our own classical correction turns the thin slab, with a hole in every cell, into a thick solid with one hole. It treats the hole as a charge in a layered dielectric (after Komsa and Pasquarello, Phys. Rev. Lett. 110, 095505, 2013), whose permittivity is the slab's own answer to a field in r²SCAN. With a hole the bands' fillings are held, with few or no empty bands, so VASP's warnings of too few bands and of their order are expected. The energy is minimised until a step gains under 3 meV, or for at most 16 steps (twice, if those still gain over 30), in PBEsol from the ground state's orbitals, and then in each other functional from the last one's. That aims at the state which grows out of the ground state, though where the hole pulls an empty level down, electrons can drift into it. Charges are Bader's, from critic2, and count the hole's own. They're only a rough guide to a shift, since a hole makes its atom's basin swell, and the border between two atoms of one element moves easily. So a species' gain of Bader electrons overstates what the hole draws from the slab, most of all where its atom is bonded to the surface. A bond here is a distance within about 0.4 Å of the sum of two covalent radii.", "scale": "The calculation gives only differences, so each functional is made to match one measured line of each element, which no shift depends on: Al 2p3/2 at 72.7 eV from the Fermi level in aluminium (as given by Preobrajenski et al., 2021), with HSE06 made to match r²SCAN on AlCl3 gas instead; O 1s at 539.9 eV in H2O gas (as given by Ozaki et al., 2016); C 1s at 290.84 eV in CH4 gas (as given by Wang and Chong, 2025); Si 2p3/2 at 107.1 eV in SiH4 gas (our estimate from the 107.3 eV that Ozaki et al., 2016 give for Si 2p, which we take for the doublet's centre). ", "known_errors": "Our lab check was on OH, water and small molecules on oxides, half of them on TiO₂. r²SCAN missed 14 measured shifts between two lines of one element in one sample by 0.30 eV on average, or 11% of their mean size (HSE06 by 0.31 eV and PBEsol by 0.29 eV), and by 1.1 at most, and had the right sign in 14 of the 14 of 0.2 eV or more. It missed 4 distances between lines of unlike elements by 0.34 eV on average, or 0.16% (HSE06 by 0.26 eV and PBEsol by 0.53 eV), and by 0.5 at most. That met our own marks. It had no case like this one, with such a species on this sort of substrate, so these values' errors may be larger. The scale of Al is set in a metallic crystal, and carries over to other materials less well. On such scales r²SCAN's binding energies of gases were off from measurements by -0.1 to +0.1 eV for Sn, -1.2 to -0.3 eV for Ti, -1.1 to -0.3 eV for Cr, +0.3 to +0.4 eV for Fe and +0.2 to +0.9 eV for Co (at most 0.3%), and no other element was tested. A distance between such a line and another element's has that error too, and shifts between like compounds should be surer. On the molecules by which we chose the PAW files, r²SCAN's shifts differed on average from those of all-electron PySCF, whose whole core relaxes, by 0.15 eV for Al (6%; 6 molecules; 0.09 eV in the final-state part alone), 0.03 eV for O (2%; 8 molecules; 0.05 eV in the final-state part alone), 0.05 eV for C (1%; 10 molecules; 0.03 eV in the final-state part alone) and 0.18 eV for Si (7%; 6 molecules; 0.11 eV in the final-state part alone). In tests on a few insulators and semiconductors, a line moved by 0.03 eV on average and 0.16 at most with the holes twice as far apart, at the same coverage (21 holes, in PBEsol); by 0.03 eV on average and 0.10 at most with a thicker slab (9 holes, in PBEsol); by 0.01 eV on average and 0.08 at most with a finer k-mesh (15 holes, in PBEsol); by 0.03 eV on average and 0.13 at most with a cutoff of 600 eV and exact projectors (9 holes, in r²SCAN). Between our thin slabs of one compound, the distance of the substrate's own lines from each other varies by up to about 0.4 eV (0.7 in SrTiO₃). No shift of a surface species from a free molecule was checked against measurements, and such a one also has the error of the face's vacuum level. The lines are for this coverage, and include the field of the species in the other cells. In three PBEsol tests outside metals, a quarter of the coverage moved a line by 0.14 to 0.37 eV, or 14 to 27% of the species' change to the vacuum level. A line also depends on its structure: bonds 0.02 Å shorter moved one molecule's Hf 4f by 0.22 eV.", "substrate": {"about": "Its own lines are of a hole on one atom near the clean slab's middle, which is only 4 Å under its outermost atoms, moved by their initial-state shifts to the mean of that element's atoms there.", "binding_energy_eV": {"Si 2p3/2": {"r²SCAN": 108.64, "HSE06": 108.69, "PBEsol": 108.4}, "O 1s": {"r²SCAN": 537.97, "HSE06": 537.95, "PBEsol": 537.94}}, "electronic_permittivity_in_the_slab's_middle_in_r²SCAN": 2.2, "change_of_the_vacuum_level_from_the_clean_face's_in_r²SCAN_eV": -0.01}, "lines": [{"line": "Al 2p3/2", "atom": "Al1", "which_is": "Al in Al(OMe)3, bonded to 3 O, and to O of the surface", "atoms_like_it_with_itself": 1, "bond_lengths_ang": {"O": [1.69, 1.72, 1.73], "surface O": [1.93]}, "height_over_the_clean_face's_outermost_heavy_atom_ang": 1.6, "binding_energy_eV": {"r²SCAN": 79.67, "HSE06": 79.65, "PBEsol": 79.5}, "shifts": [{"from": "free Al(OMe)3's Al bonded to 3 O", "eV": {"r²SCAN": -0.58, "HSE06": -0.62, "PBEsol": -0.61}, "initial-state_part_in_r²SCAN_eV": 0.14, "final-state_part_in_r²SCAN_eV": -0.72}], "in_r²SCAN": {"bader_charge_without_and_with_the_hole_e": [2.48, 2.96], "species'_gain_of_bader_electrons_with_the_hole": 0.14, "correction_for_the_hole's_images_already_included_eV": 2.24}}, {"line": "O 1s", "atom": "O2", "which_is": "O in Al(OMe)3, bonded to C and Al", "atoms_like_it_with_itself": 1, "bond_lengths_ang": {"C": [1.4], "Al": [1.69]}, "height_over_the_clean_face's_outermost_heavy_atom_ang": 2.8, "binding_energy_eV": {"r²SCAN": 536.78, "HSE06": 536.74, "PBEsol": 536.88}, "shifts": [{"from": "the substrate's own line", "eV": {"r²SCAN": -1.19, "HSE06": -1.21, "PBEsol": -1.06}, "initial-state_part_in_r²SCAN_eV": -1.51, "final-state_part_in_r²SCAN_eV": 0.32}, {"from": "free Al(OMe)3's O bonded to C and Al", "eV": {"r²SCAN": -0.8, "HSE06": -0.81, "PBEsol": -0.82}, "initial-state_part_in_r²SCAN_eV": -0.27, "final-state_part_in_r²SCAN_eV": -0.53}], "in_r²SCAN": {"bader_charge_without_and_with_the_hole_e": [-1.39, -0.75], "species'_gain_of_bader_electrons_with_the_hole": 0.07, "correction_for_the_hole's_images_already_included_eV": 2.34}}, {"line": "O 1s", "atom": "O3", "which_is": "O in Al(OMe)3, bonded to C and Al", "atoms_like_it_with_itself": 2, "bond_lengths_ang": {"C": [1.42], "Al": [1.73]}, "hydrogen_bonds": ["accepted from O, 1.76 Å from the H"], "height_over_the_clean_face's_outermost_heavy_atom_ang": 1.2, "binding_energy_eV": {"r²SCAN": 537.05, "HSE06": 537.01, "PBEsol": 537.15}, "shifts": [{"from": "the substrate's own line", "eV": {"r²SCAN": -0.92, "HSE06": -0.94, "PBEsol": -0.79}, "initial-state_part_in_r²SCAN_eV": -0.97, "final-state_part_in_r²SCAN_eV": 0.05}, {"from": "free Al(OMe)3's O bonded to C and Al", "eV": {"r²SCAN": -0.52, "HSE06": -0.53, "PBEsol": -0.54}, "initial-state_part_in_r²SCAN_eV": 0.28, "final-state_part_in_r²SCAN_eV": -0.8}], "in_r²SCAN": {"bader_charge_without_and_with_the_hole_e": [-1.36, -0.76], "species'_gain_of_bader_electrons_with_the_hole": 0.1, "range_of_the_like_atoms'_initial-state_shifts_from_this_one_eV": [0.0, 0.08], "correction_for_the_hole's_images_already_included_eV": 2.2}}, {"line": "C 1s", "atom": "C4", "which_is": "C in Al(OMe)3, bonded to 3 H and O", "atoms_like_it_with_itself": 3, "bond_lengths_ang": {"H": [1.09, 1.09, 1.09], "O": [1.42]}, "height_over_the_clean_face's_outermost_heavy_atom_ang": 2.4, "binding_energy_eV": {"r²SCAN": 291.8, "HSE06": 291.81, "PBEsol": 291.74}, "shifts": [{"from": "free Al(OMe)3's C bonded to 3 H and O", "eV": {"r²SCAN": -0.39, "HSE06": -0.4, "PBEsol": -0.42}, "initial-state_part_in_r²SCAN_eV": 0.22, "final-state_part_in_r²SCAN_eV": -0.61}], "in_r²SCAN": {"bader_charge_without_and_with_the_hole_e": [0.49, -0.54], "species'_gain_of_bader_electrons_with_the_hole": 0.06, "range_of_the_like_atoms'_initial-state_shifts_from_this_one_eV": [-0.19, 0.01], "correction_for_the_hole's_images_already_included_eV": 2.31}}, {"line": "O 1s", "atom": "O5", "which_is": "surface O bonded to H and Si, and to Al of the species", "atoms_like_it_with_itself": 1, "bond_lengths_ang": {"H": [0.98], "Si": [1.68], "species Al": [1.93]}, "hydrogen_bonds": ["donated to O, 2.26 Å from the H"], "height_over_the_clean_face's_outermost_heavy_atom_ang": 0.0, "binding_energy_eV": {"r²SCAN": 540.01, "HSE06": 540.01, "PBEsol": 539.89}, "shifts": [{"from": "the substrate's own line", "eV": {"r²SCAN": 2.04, "HSE06": 2.06, "PBEsol": 1.95}, "initial-state_part_in_r²SCAN_eV": 1.7, "final-state_part_in_r²SCAN_eV": 0.34}], "in_r²SCAN": {"bader_charge_without_and_with_the_hole_e": [-1.54, -0.95], "correction_for_the_hole's_images_already_included_eV": 2.08}}], "agreement_of_the_functionals": {"shifts_whose_sign_they_agree_on": 7, "shifts_whose_sign_they_disagree_on": 0, "their_mean_span": "0.07 eV, or 8% of the shifts' mean size"}, "clean_face's_top_atoms'_binding_energies_in_r²SCAN_eV": ["O bonded to H and Si, 0.3 Å deep: 538.52", "O bonded to 2 Si, 1.3 Å deep: 538.13", "O bonded to 2 Si, 1.9 Å deep: 538.04", "O bonded to 2 Si, 2.9 Å deep: 537.98"], "structure": {"about": "In Å, with z along the outward normal. The atoms with lines are numbered, and the rest of the species and the slab's nearest atoms follow.", "cell_ang": [[12.857, 0.0, 0.0], [-2.052, 12.692, 0.0], [0.0, 0.0, 22.0]], "atoms": ["Al1 0.00 0.00 0.00", "O2 1.16 -0.20 1.22", "O3 -0.57 1.57 -0.45", "C4 -1.39 -2.34 0.80", "O5 0.92 -0.57 -1.59", "C 0.23 2.74 -0.31", "H 1.01 2.62 0.44", "H 0.70 3.00 -1.27", "H -0.41 3.58 -0.01", "C 2.52 0.11 1.33", "H 2.67 1.04 1.89", "H 3.01 0.22 0.35", "H 3.04 -0.69 1.86", "O -1.29 -1.13 0.06", "H -1.34 -3.20 0.12", "H -2.35 -2.37 1.33", "H -0.58 -2.42 1.53", "H 1.04 -1.54 -1.64", "H -2.27 -0.96 -1.14", "Si 1.16 0.21 -3.07", "H -2.08 2.18 -1.09", "O -2.81 -0.72 -1.95", "O 1.35 -0.97 -4.13", "O -0.17 1.04 -3.38", "O 2.43 1.18 -2.92", "O -2.82 2.71 -1.49", "O 1.20 4.58 -3.61", "O -1.31 4.41 -2.91", "O 1.28 -3.77 -1.96", "H 2.16 -3.85 -1.58", "Si -0.27 5.19 -3.85", "Si 2.75 4.94 -3.37", "O 3.55 -2.13 -3.36", "O 2.98 5.63 -1.91"]}, "run_times": ["the ground state of a slab in VASP, in PBEsol and then r²SCAN and then HSE06, with its answer to a field (128 atoms): 1,436 s on 16 vCPUs (AMD EPYC).", "a core hole of a slab in VASP, in PBEsol and then r²SCAN and then HSE06, 5 runs (128 atoms): 718 to 1,076 s each on 16 vCPUs (AMD EPYC, Intel Xeon)."]}